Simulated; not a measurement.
{"formula": "Sc3MnGa3Ge2", "space_group": "P-62m", "property": "altermagnetism and spin splitting", "method": {"name": "r²SCAN", "program": "dft", "known_error": "Its classing of a given order agreed with a second analysis for all 137 antiferromagnets in our tests, so it is as sure as the calculated order and structure."}, "notes": ["The remaining notes are on the crystal's structure and ground state.", "r²SCAN can give a metal moments that are too large, or that the real one lacks, and can choose the wrong order."], "structure": {"cell": {"a": 6.739, "c": 3.965}, "sites": [["Sc", "3f", 0.4153, 0, 0], ["Mn", "1a", 0, 0, 0], ["Ga", "3g", 0.7585, 0, 0.5], ["Ge", "2d", "1/3", "2/3", 0.5]], "relaxed_in": "r²SCAN", "starting_structure": "a calculated one from the Alexandria database"}, "values": {"is_altermagnet": false, "largest_spin_moment_within_a_sphere_μB": 3.05}, "ground_state": {"method": "r²SCAN", "program": "dft", "energy_above_hull_meV_per_atom": 25, "magnetic_order": "antiferromagnetic"}, "notes_on_the_results": {"notes": ["In the calculated order, spins are opposed in all of the Mn–Mn pairs at 3.97 Å. The real crystal's pattern can be another.", "It isn't an altermagnet, since a translation takes one spin's atoms to the other's, which makes the two spins' bands the same at every k-point. None of the orders that were searched is one."]}}